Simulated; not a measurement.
{"formula": "AmPt", "space_group": "Cmcm", "property": "electric field gradients and quadrupole couplings", "method": {"name": "r²SCAN", "program": "dft", "known_error": "These runs use the DFT code's usual PAW data, as the ground state did."}, "notes": ["The gradients are for atoms at rest. Vzz is the tensor's principal value of largest size.", "Spin–orbit coupling is left out, which can move the gradients at and beside Am and Pt. In our tests it moved some heavy elements' by next to nothing, and Bi's in Bi₂Se₃ by over half.", "We haven't compared a gradient at Pt with measurement, so the known error doesn't cover it.", "The gradients are those of the magnetic state, whose order, uneven filling of the orbitals or slight distortion can give a site a gradient or an asymmetry that the structure's symmetry forbids. Where it makes a site's atoms differ, the largest is given.", "The remaining notes are on the crystal's structure and ground state.", "Nearly all the compounds of Am from which the hull is built are copies of like elements' compounds, so a missing competing phase is likelier than usual.", "A partly filled 5f shell has several states in r²SCAN, and a calculation can end in one that is up to 0.1 eV per atom above the lowest, with another gap and another ranking of the magnetic orders. In our tests, r²SCAN's volumes for metals with moments on americium ran from 4 to 15% too large. In our tests against measurement, r²SCAN bound trivalent americium too weakly, by about 0.8 eV for each Am atom, and tetravalent by 0.4. So it can make americium divalent where it really isn't.", "The ground state's moments on americium are the spins alone, without the orbital moments that spin–orbit coupling brings. In trivalent americium, the usual kind, the orbital moment cancels the spin, so americium may really have no moment.", "DFT can miss strong correlation in the 5f bands of americium, so the real states at the Fermi level may be quite different.", "r²SCAN can give a metal moments that are too large, or that the real one lacks, and can choose the wrong order."], "values": {"sites": {"Am": {"Vzz_1e21_V_per_m2": null}, "Pt": {"Vzz_1e21_V_per_m2": 15.8, "asymmetry": 0.01, "Vzz_axis": "along a"}}}, "structure": {"cell": {"a": 3.989, "b": 10.956, "c": 4.317}, "sites": [["Am", "4c", 0, 0.1404, 0.25], ["Pt", "4c", 0, 0.415, 0.25]], "relaxed_in": "r²SCAN", "starting_structure": "a guess, made by putting other elements into another crystal's structure, with its cell estimated from like compounds, by learned potentials and a fit to DFT's volumes"}, "ground_state": {"method": "r²SCAN", "program": "dft", "energy_above_hull_meV_per_atom": 0, "magnetic_order": "ferromagnetic"}, "notes_on_the_results": {"notes": ["In 10²¹ V/m², Vzz comes out as +4.01 (asymmetry 0.75) at Am. That isn't given as a value, since the f shell may be partly filled, and this calculation can't be relied on for which of its orbitals are filled.", "By Löwdin's projections in the DFT code, Pt's d orbitals hold 9.01 electrons, and dxy + dx²−y² − (dxz + dyz)/2 − dz² is −0.03, with z along the axis of Vzz. These counts move charge from anions to cations, so they compare only between sites with like neighbours, and to about 0.03 electron. A positive imbalance makes Vzz more positive, but uneven p orbitals, which aren't counted, often outweigh it.", "The gradient at Pt is what is left of large parts that cancel."]}, "run_times": {"this_property": ["r²SCAN single point with electric field gradients (4 atoms, 11,172 k-points, spin-polarised): 5.5 min on 16 vCPUs (Intel Xeon).", "r²SCAN single point with electric field gradients on a coarser k-mesh as a check (4 atoms, 4,200 k-points, spin-polarised): 39 s on 16 vCPUs (Intel Xeon).", "r²SCAN single point (4 atoms, 2,304 k-points, spin-polarised): 61 s on 16 vCPUs (Intel Xeon).", "Together these used 1.9 vCPU-hours."]}}